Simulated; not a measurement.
{"formula": "Mg2RhGe", "space_group": "P6_3/mmc", "property": "Bader charges", "method": {"name": "r²SCAN, with Bader's analysis of the density", "program": "our DFT code", "known_error": "In our tests on over 100 crystals, our DFT code's and VASP's mean charges of an element differed by 0.01 e in the median, and by about 0.3 e at most, in perchlorates, where our DFT code's match a calculation with all the electrons."}, "notes": ["A Bader charge is not an oxidation state: in a salt it's usually smaller, and in an alloy it also counts how the atoms share the space.", "Our own script averages the atoms' charges, and gives any maximum of the density on a bond between two like atoms of a non-metal or metalloid to those atoms.", "Electrons between the atoms, as in an electride, count as an atom's unless the density has a maximum there."], "values": {"mean_charges_e": {"Mg": 1.53, "Rh": -2.48, "Ge": -0.58}, "mean_basin_volumes_Å3": {"Mg": 6.6, "Rh": 33.1, "Ge": 22.9}}, "structure": {"cell": {"a": 4.268, "c": 8.779}, "sites": [["Mg", "4f", "1/3", "2/3", 0.5838], ["Rh", "2c", "1/3", "2/3", 0.25], ["Ge", "2b", 0, 0, 0.25]], "relaxed_in": "r²SCAN", "starting_structure": "a calculated one from the Open Quantum Materials Database"}, "ground_state": {"method": "r²SCAN", "program": "our DFT code", "energy_above_hull_meV_per_atom": 0, "magnetic_order": "none"}, "run_times": {"this_property": ["Our DFT code, r²SCAN single point with Bader charges (8 atoms, 864 k-points): 18 s on 4 vCPUs (AMD EPYC)."]}}